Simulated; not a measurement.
{"formula": "MoP2O7", "space_group": "C2", "property": "band gap", "method": {"name": "HSE06, without phonons or spin–orbit coupling", "program": "dft", "known_error": "In our one test on a magnet of a 4d or 5d metal HSE06's gap was about 2 eV wider than the measured one, and in 44 magnetic insulators of 3d metals it missed by 0.7 eV on average."}, "notes": ["Those differ slightly, which adds to the error of any difference between the runs, and can by itself fail a check.", "Whether the gap is direct is judged in the zone of the magnetic cell, which is twice as large as the crystal's primitive cell and folds its bands.", "An atomic sphere holds only a third to three quarters of a 4d or 5d ion's spin.", "The remaining notes are on the crystal's structure and ground state.", "The gap in r²SCAN+U may be too narrow, but a U on Mo or W can also open a gap in a crystal that is really a metal.", "r²SCAN+U can choose the wrong magnetic order, or give one to a crystal that really has none."], "caution": "Some of these results are doubtful; see the notes after them.", "values": {"band_gap_eV": 1.88, "gap_type": "indirect", "least_direct_gap_eV": 1.99, "sizes_of_the_largest_moments_within_atomic_spheres_μB": {"Mo": 1.11}}, "structure": {"cell": {"a": 6.612, "b": 8.116, "c": 4.6, "beta": 101.83}, "sites": [["Mo", "2a", 0, 0, 0], ["P", "4c", 0.1996, 0.3441, 0.416], ["O", "2b", 0, 0.4267, 0.5], ["O", "4c", 0.1398, 0.1775, 0.2783], ["O", "4c", 0.1414, 0.8256, 0.2976], ["O", "4c", 0.2407, 0.9642, 0.8078]], "relaxed_in": "r²SCAN+U (U = 2.7 eV on Mo)", "starting_structure": "a calculated one from the Materials Project"}, "ground_state": {"method": "r²SCAN+U", "program": "dft", "energy_above_hull_meV_per_atom": 20, "band_gap_eV": 1.51, "magnetic_order": "antiferromagnetic"}, "notes_on_the_results": {"notes": ["HSE06 can hold up moments and open a false gap in a compound of a 4d or 5d metal that is really a metal, as many ruthenates and molybdates are.", "The remaining notes are on the crystal's structure and ground state.", "The crystal lies 20 meV per atom above another structure of this formula, one from the Materials Project in space group P2_1."]}, "run_times": {"this_property": ["HSE06 single point with band energies (20 atoms, 30 k-points, bands at 4 k-points, spin-polarised): 40 s on 16 vCPUs (AMD EPYC).", "PBEsol+U single point, 2 runs (20 atoms, 12 k-points, spin-polarised): 12 to 16 s each on 4 vCPUs.", "PBEsol+U search for the lowest filling of the orbitals (20 atoms, 12 k-points, spin-polarised, light settings): 38 s on 4 vCPUs (Intel Xeon 6975P-C).", "HSE06 single point with band energies (20 atoms, 30 k-points, bands at 4 k-points, spin-polarised): 3.5 min on 16 vCPUs (AMD EPYC).", "Together these used 71 vCPU-minutes."]}}